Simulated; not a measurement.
{"formula": "Mg8ZnGa2", "space_group": "Immm", "property": "relaxed structure and formation energy", "method": {"name": "r²SCAN", "program": "dft", "known_error": "On alloys and other crystals with few anions or none in our tests, it missed measured formation enthalpies by 0.05 eV per atom and volumes by 1.5% on average. Its competing phases and elements may have used any of our builds. Put on one zero, their energies agreed within 0.13 meV per atom in nine of ten, but about one magnetic run in fifty ended in another state."}, "notes": ["A learned potential took the relaxation's first steps, and DFT finished it. No distortion of lower symmetry was looked for, except any that an order of spins or orbitals brings, so the crystal may be unstable against one.", "The hull is built from a list of measured and predicted phases of these elements, in the same method. Most of those were relaxed by a learned potential and then loosely by DFT, which in a few left the potential's cell as it was.", "The states at the Fermi level are averaged over about 0.1 eV.", "A label such as Mg1 counts that element's sites, in the structure's order.", "The formation energy is relative to hcp Mg, hcp Zn and α-Ga."], "structure": {"cell": {"a": 4.632, "b": 6.934, "c": 13.79}, "sites": [["Mg", "4g", 0, 0.2769, 0], ["Mg", "4i", 0, 0, 0.1659], ["Mg", "8l", 0, 0.2302, 0.3491], ["Zn", "2b", 0, 0.5, 0.5], ["Ga", "4j", 0.5, 0, 0.319]], "relaxed_in": "r²SCAN", "before_relaxation": {"source": "a calculated one from the Alexandria database", "space_group": "Immm", "cell": {"a": 4.713, "b": 6.98, "c": 13.804}, "sites": [["Mg", "4g", 0, 0.2787, 0], ["Mg", "4i", 0, 0, 0.1659], ["Mg", "8l", 0, 0.2277, 0.3507], ["Zn", "2b", 0, 0.5, 0.5], ["Ga", "4j", 0.5, 0, 0.3169]]}}, "values": {"formation_energy_eV_per_atom": -0.067, "energy_above_hull_meV_per_atom": 46, "cohesive_energy_eV_per_atom": 1.96, "band_gap_eV": 0.0, "states_at_fermi_level_per_eV_per_atom": 0.31, "unenhanced_sommerfeld_coefficient_mJ_per_K2_per_mol_of_atoms": 0.72, "density_g_per_cm3": 2.99, "volume_Å3_per_atom": 20.13, "magnetic_order": "none", "dimensions_of_bonding": 3, "is_polar": false, "nearest_neighbours_Å": {"Mg–Zn": 2.8, "Mg–Ga": 2.84, "Mg–Mg": 2.98}, "neighbours": {"Mg1": "2 Ga at 2.94 Å, 7 Mg (2 at 2.99, 1 at 3.09 and 4 at 3.11 Å) and 2 Zn at 3.01 Å", "Mg2": "8 Mg (4 at 2.98 and 4 at 2.99 Å), 4 Ga (2 at 3.13 and 2 at 3.47 Å) and 2 Zn at 3.26 Å", "Mg3": "1 Zn at 2.80 Å, 3 Ga (2 at 2.84 and 1 at 2.98 Å) and 6 Mg at 2.98 to 3.19 Å", "Zn": "12 Mg (4 at 2.80, 4 at 3.01 and 4 at 3.26 Å) [cuboctahedron]", "Ga": "12 Mg at 2.84 to 3.47 Å [distorted anticuboctahedron]"}, "lowest_mixture_of_other_formulas": [{"formula": "Mg5Ga2", "space_group": "Ibam", "share_of_atoms": 0.636, "formation_energy_eV_per_atom": -0.142, "structure_is_from": "the Materials Project"}, {"formula": "Mg", "share_of_atoms": 0.227}, {"formula": "MgZn2", "space_group": "P6_3/mmc", "share_of_atoms": 0.136, "formation_energy_eV_per_atom": -0.165, "structure_is_from": "the Materials Project"}], "energy_above_that_mixture_meV_per_atom": 46}, "notes_on_the_results": {"notes": ["Another structure of this formula, one from Alexandria in space group C2/m, lies 12 meV per atom below the crystal. That structure has a formation energy of −0.079 eV per atom and 20.2 Å³ per atom, and is listed with 11 atoms in its primitive cell. On its own mesh of k-points, that structure's gap is zero in r²SCAN.", "No moments survive from a start with parallel spins."]}, "run_times": {"relaxation_and_ground_state": ["The learned potential PET-MAD, first guess at the structure, which DFT may not use (11 atoms): 18 s on 4 vCPUs (Intel Xeon).", "r²SCAN single point, 4 runs (11 atoms): from 8 s (144 k-points, light settings) to 19 s (48 k-points, spin-polarised) on 4 vCPUs, summing to 61 s.", "r²SCAN relaxation, 2 runs (11 atoms): 10 s (192 k-points, 7 steps) and 19 s (432 k-points, 6 steps) on 16 vCPUs (AMD EPYC).", "r²SCAN single point with band energies (11 atoms, 192 k-points, bands at 175 k-points): 11 s on 16 vCPUs (AMD EPYC).", "Together these used 16 vCPU-minutes."]}}